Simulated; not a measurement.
{"formula": "GaP", "space_group": "F-43m", "property": "a dopant's or impurity's charge states, levels and formation energy", "of": {"defect": "interstitial Pd"}, "series": ["Guests between the atoms in GaP (F-43m)", "Pd between the atoms in different crystals"], "results": {"r²SCAN": {"method": {"name": "r²SCAN supercell at one k-point, searched from several starting structures in PBEsol, corrected for its size, and set against HSE06's band edges, with the energies of the states that are stable or nearly so from a larger supercell of 128 atoms", "program": "VASP 6.6.1 for the supercells and the alignment of the band edges, and our DFT code for the host's permittivities, gap in HSE06 and competing phases, with our own scripts for the search, the relaxations and the size correction", "known_error": "As it's run here, against 10 measured levels of interstitials (all in Si or Ge), this method was 0.08 eV off on average, or 7% of the gap (18% at worst), where guessing mid-gap is 27% off. Any that it didn't find in the gap (2) count as at its edge. That passed our mark. As it's run here, against 33 measured levels of 4d and 5d metals on a site (21 in Si or Ge), this method was 0.18 eV off on average, or 14% of the gap (35% at worst), and mostly too high, where guessing mid-gap is 26% off. Any that it didn't find in the gap (5) count as at its edge. That passed our mark. The tests of the method as it's run here weren't blind: the calculation, and our rules for which values count, were refined after results on those cases had been seen, though nothing was fitted to them. Formation energies were checked only for 8 interstitial 3d metals in Si, and were 0.43 eV (16%) from measured ones on average, and mostly too low.", "formation_energies": "They are VASP's, all lowered by 0.05 eV, which is our DFT code's difference from it on single points at a charge of 0, each with its own elements. That is because VASP's PAW files here are lighter."}, "values": {"host_band_gap_in_HSE06_eV": 2.26, "stable_charges": [0], "further_charges_may_be_stable": true, "transition_levels": [], "formation_energy_with_fermi_level_at_valence_band_top_eV": {"+3": 2.82, "+2": 2.25, "0": 2.09}, "formation_energy_with_fermi_level_in_mid_gap_eV": 2.09, "growth_for_these_energies": {"favours_the_defect": "most", "chemical_potentials_from_elements_at_0_K_eV": {"Pd": -0.68}, "in_equilibrium_with": ["solid PdP₂ from the Materials Project", "solid PdGa from the Materials Project"]}}, "bader_charges": {"method": "Bader's partition of r²SCAN's density in our DFT code, on VASP's structures and spins, in units of e. They are usually much smaller than formal charges.", "by_the_cell's_charge": {"0": {"guest": -0.23, "nearest_neighbours": [{"element": "Ga", "count": 5, "mean_charge": 0.92, "in_the_perfect_crystal": 0.92}, {"element": "P", "count": 4, "mean_charge": -0.9, "in_the_perfect_crystal": -0.92}]}}}, "second_code": {"method": "Our DFT code repeated the stable states in r²SCAN as single points on VASP's structures and spins, with its own PAW files and its own energies of the elements. It then searched each for a lower electronic state, with the spin free and the atoms held. The structures, the band edges, any change in a larger supercell and any hydrogen-like estimate are taken from the first calculation, so those aren't checked.", "formation_energy_from_the_elements_in_mid_gap": {"VASP_eV": 1.46, "dft_eV": 1.41, "difference_as_percent": -3.2}, "search_by_charge": {"0": "It found no state more than 0.05 eV lower."}}}, "HSE06": {"method": {"name": "HSE06 supercell at one k-point, with the atoms relaxed from where r²SCAN left them after a search in PBEsol, and corrected for its size, with r²SCAN's changes of energy in a larger supercell of 128 atoms", "program": "Our DFT code, after the semilocal runs in VASP 6.6.1, with our own scripts for the search, the relaxations and the size correction", "known_error": "As it's run here, against 9 measured levels of interstitials (all in Si or Ge), this method was 0.13 eV off on average, or 12% of the gap (28% at worst), where guessing mid-gap is 26% off. Any that it didn't find in the gap (2) count as at its edge. That missed our pass mark, since it lacked over a fifth of the levels. It gave no value for 1 more. As it's run here, against 33 measured levels of 4d and 5d metals on a site (21 in Si or Ge), this method was 0.12 eV off on average, or 10% of the gap (32% at worst), and mostly too high, where guessing mid-gap is 26% off. Any that it didn't find in the gap (6) count as at its edge. That passed our mark. The tests of the method as it's run here weren't blind: the calculation, and our rules for which values count, were refined after results on those cases had been seen, though nothing was fitted to them."}, "values": {"host_band_gap_eV": 2.26, "stable_charges": [1, 0], "further_charges_may_be_stable": true, "transition_levels": [{"charges": "+1/0", "above_valence_band_eV": 0.1, "below_conduction_band_eV": 2.16}]}}, "DD-RSH-CAM": {"method": {"name": "DD-RSH-CAM supercell at one k-point, with the atoms relaxed from where r²SCAN left them after a search in PBEsol, and corrected for its size, with r²SCAN's changes of energy in a larger supercell of 128 atoms", "program": "Our DFT code, after the semilocal runs in VASP 6.6.1, with our own scripts for the search, the relaxations and the size correction", "known_error": "As it's run here, against 9 measured levels of interstitials (all in Si or Ge), this method was 0.23 eV off on average, or 20% of the gap (54% at worst), and mostly too high, where guessing mid-gap is 26% off. Any that it didn't find in the gap (2) count as at its edge. That missed our pass mark, since it lacked over a fifth of the levels. It gave no value for 1 more. As it's run here, against 31 measured levels of 4d and 5d metals on a site (21 in Si or Ge), this method was 0.17 eV off on average, or 13% of the gap (32% at worst), and mostly too high, where guessing mid-gap is 25% off. Any that it didn't find in the gap (6) count as at its edge. That passed our mark. It gave no value for 2 more. The tests of the method as it's run here weren't blind: the calculation, and our rules for which values count, were refined after results on those cases had been seen, though nothing was fitted to them."}, "values": {"host_band_gap_eV": 2.31, "stable_charges": [0], "further_charges_may_be_stable": true, "transition_levels": []}}}, "agreement": "The functionals r²SCAN, HSE06 and DD-RSH-CAM disagree on whether this defect can turn positive (a donor level): in r²SCAN and DD-RSH-CAM it is stable at a charge of 0; in HSE06 at +1 and 0. A level counts here however deep it is, and needn't dope the crystal. In r²SCAN and DD-RSH-CAM a state at a disputed charge isn't counted, so that difference may not be real. Further charges may be stable in each. No level has a value in two of them. These results aren't independent: the hybrids start from r²SCAN's structures and spins, or from each other's, and try no other charge, and r²SCAN takes HSE06's band edges.", "formation_energy_from_the_elements_in_mid_gap": {"about": "The guest comes from its element at 0 K, and any atom that it replaces returns to its own, so no compound limits their chemical potentials. The Fermi level is in the middle of HSE06's gap, and each method has its own lowest charge there. The elements have r²SCAN's structures and magnetic orders in each method, but for weak moments and moves worth under 0.05 eV, and any change that r²SCAN found in a larger supercell is added in each. Unless it's noted otherwise, the r²SCAN and rev-vdW-DF2 values are VASP's, shifted by our DFT code's difference from it on single points in r²SCAN. The HSE06 value comes from the same code and supercells as its levels, with no dispersion forces. The rev-vdW-DF2 value comes from single points in VASP on r²SCAN's structures and spins, at each charge within 0.5 eV of the lowest in r²SCAN. HSE06's and rev-vdW-DF2's formation energies haven't been checked against measurements. HSE06's value rests on elemental Pd, and a hybrid is poorly suited to a metal with partly filled d bands.", "r²SCAN": {"program": "VASP, shifted towards our DFT code", "charge": 0, "energy_eV": 1.41}, "HSE06": {"program": "our DFT code", "charge": 0, "energy_eV": 1.04, "by_charge_with_fermi_level_at_valence_band_top_eV": {"+1": 0.94, "0": 1.04}}, "rev-vdW-DF2": {"program": "VASP, shifted towards our DFT code", "charge": 0, "energy_eV": 1.39}, "agreement": {"on_the_sign": "they agree", "spread_eV": 0.37, "spread_as_percent_of_the_mean_size": 29}}, "explaining_quantities": {"about": "These are for the first supercell, and the charges that came out stable, except those whose energy is only an estimate. Each functional relaxes from the last one's structure, and stops once it's predicted to gain under 8 meV more (16 in r²SCAN, after its first step), so distances may be a few hundredths of an Å off its own minimum, or still the last one's. One k-point can split bonds that should be equal, by as much as 6% for a soft centre in a narrow gap, and so a splitting of that size doesn't show a real distortion. A guest's move off its site may be false too. Orbitals are Kohn–Sham ones at the supercell's one k-point, which misses the band edges, and count from that functional's own valence-band top with no correction for the cell's charge, so they aren't transition levels. The nearest atoms needn't all be bonded.", "host_band_edges_on_r²SCAN's_structure_with_the_mean_potentials_aligned": {"r²SCAN": {"valence_band_top_eV": 0.0, "conduction_band_bottom_eV": 1.85}, "HSE06": {"valence_band_top_eV": -0.25, "conduction_band_bottom_eV": 2.01}}, "host_static_permittivity_in_r²SCAN_principal_values": [11.4, 11.4, 11.4], "r²SCAN": {"moments_and_shares": "within VASP's atomic spheres", "by_charge": {"0": {"no_atom_moved_in_this_functional": true, "nearest_atoms_Å": {"P": [2.39, 2.42, 2.48, 2.58], "Ga": [2.56, 2.65, 2.7, 2.83, 2.87, 2.97]}, "largest_move_of_a_host_atom_Å": 0.16, "the_cell's_moment_μB": 0, "highest_filled_orbital": {"eV": 0.08, "percent_on_the_guest": 17}, "lowest_empty_orbital": {"eV": 2.21, "percent_on_the_guest": 11}}}}, "HSE06": {"moments_and_shares": "Hirshfeld's and Voronoi's, in our DFT code", "by_charge": {"+1": {"nearest_atoms_Å": {"P": [2.38, 2.39, 2.51, 2.52], "Ga": [2.6, 2.76, 2.78, 2.8, 2.81]}, "largest_move_of_a_host_atom_Å": 0.15, "the_cell's_moment_μB": 1, "moment_on_the_guest_μB": 0.18, "highest_filled_orbital": {"eV": 0.01, "percent_on_the_guest": 8}, "lowest_empty_orbital": {"eV": 0.56, "percent_on_the_guest": 16}}, "0": {"nearest_atoms_Å": {"P": [2.39, 2.41, 2.47, 2.59], "Ga": [2.57, 2.66, 2.7, 2.83, 2.87, 2.96]}, "largest_move_of_a_host_atom_Å": 0.15, "the_cell's_moment_μB": 0, "highest_filled_orbital": {"eV": 0.0, "percent_on_the_guest": 9}, "lowest_empty_orbital": {"eV": 2.67, "percent_on_the_guest": 3}}}}, "DD-RSH-CAM": {"moments_and_shares": "Hirshfeld's and Voronoi's, in our DFT code", "by_charge": {"+2": {"is_settled": false, "nearest_atoms_Å": {"P": [2.35, 2.35, 2.37, 2.86], "Ga": [2.53, 2.6, 2.61]}, "largest_move_of_a_host_atom_Å": 0.17, "the_cell's_moment_μB": 0, "highest_filled_orbital": {"eV": -0.44, "percent_on_the_guest": 10}, "lowest_empty_orbital": {"eV": 0.63, "percent_on_the_guest": 12}}, "0": {"nearest_atoms_Å": {"P": [2.39, 2.41, 2.47, 2.59], "Ga": [2.57, 2.66, 2.7, 2.83, 2.87, 2.96]}, "largest_move_of_a_host_atom_Å": 0.15, "the_cell's_moment_μB": 0, "highest_filled_orbital": {"eV": -0.01, "percent_on_the_guest": 7}, "lowest_empty_orbital": {"eV": 2.73, "percent_on_the_guest": 3}}}}}, "structure": {"host": {"relaxed_in": "r²SCAN", "relaxed_by": "our DFT code", "cell": {"a": 5.452}, "sites": [["Ga", "4a", 0, 0, 0], ["P", "4c", 0.25, 0.25, 0.25]], "starting_structure": "a measured one from the Crystallography Open Database"}, "defect_in_r²SCAN": {"supercell_vectors_Å": [[-8.178, 0.0, 8.178], [0.0, 8.178, 8.178], [-8.178, 8.178, 0.0]], "the_16_nearest_atoms_from_the_guest_by_charge_Å": {"0": [["P", 1.35, -1.23, 1.54], ["P", -1.57, -1.21, -1.38], ["P", 1.29, 1.64, -1.34], ["Ga", -0.1, -2.55, 0.07], ["P", -1.47, 1.57, 1.43], ["Ga", 2.64, 0.2, 0.08], ["Ga", -0.12, 0.2, -2.69], ["Ga", -0.08, 0.18, 2.82], ["Ga", -2.86, 0.19, 0.04], ["Ga", -0.1, 2.97, 0.05], ["P", 1.26, -3.89, -1.3], ["P", 3.97, -1.16, -1.3], ["P", 1.25, -1.16, -4.02], ["P", -1.47, -3.89, 1.43], ["Ga", 2.61, -2.52, -2.66], ["P", 3.98, 1.57, 1.43]]}}}, "notes": {"on all the methods": ["Charges from +4 to 0 were calculated, in a supercell of 54 atoms whose images lie 11.6 Å apart. There, at one mean-value k-point, away from Γ, VASP relaxed 107 defect structures with PBEsol, and then, with r²SCAN, the best at each charge that the defect held. A relaxation stops, often at its first step in the second functional, once it is predicted to gain under 4 meV more in the first or 8 meV in the second (16 after its first step), and that gain is counted. One that runs out of steps may have up to 50 meV left. The size correction (after Kumagai and Oba) uses a static permittivity of 11.4. Of the structures in PBEsol, 76 began from random places, at charges of +3, +2, +1 and 0. An earlier best structure at each such charge was also relaxed further in PBEsol, towards a tolerance of 0.2 meV. Where PBEsol left other forms near the best there, the lowest few were relaxed in r²SCAN too. Last, three in PBEsol began from the best structure of a nearby charge. That stage, with its finds carried to nearby charges, lowered the first supercell's own state by 0.11 eV at +2. Since the first supercell's size can decide between close structures, one more of them, at a charge of 0, was relaxed in r²SCAN in a larger one too. No clearly lower state came of that.", "Only its likeliest places and some random ones were calculated, so a lower one may have been missed.", "A guest that takes a host atom's site, and leaves that atom between the others, can count as this defect too, but the search often misses such forms. The values aren't compared with those of the two as separate defects, which may cost less.", "Only the nearest neighbours are listed, so longer bonds may be left out.", "Every value leaves out spin–orbit coupling, which in r²SCAN narrows the host's gap by 0.03 eV (1%).", "The host was relaxed with its symmetry kept. On a coarser k-mesh that both codes took, VASP's gap with the supercell's PAW files differs from our DFT code's in HSE06 by +0.000 eV (+0.0%), and in DD-RSH-CAM by +0.011 eV (+0.5%).", "DD-RSH-CAM's share of exact exchange comes from the electronic permittivity in r²SCAN, and wasn't made self-consistent. Fitted to the screening in the random-phase approximation on r²SCAN's bands, its inverse range is 1.25 Å⁻¹.", "The search can still miss a lower structure. In 91 settled defects of a random sample, twelve further random starting structures at each charge that they held lowered the least energy at some Fermi level by over 0.1 eV in 11, in r²SCAN's first supercell. The median of those falls was 0.4 eV (17% of the gap), and the largest 1.9 eV. Counting unstable charges too, 27 of 424 states fell by over 0.1 eV. This record's search had one more round than was tested there, and how often that still misses a structure wasn't measured.", "At a charge of +2, the search's last stage replaced its earlier state, for a gain of under 0.5 eV. That earlier state could still be the lower in a larger supercell or a hybrid.", "To scale any error here, 0.1 eV is 4.4% of this crystal's gap in HSE06. The tests and other runs of ours that the methods' notes cite mostly used earlier builds of the programs."], "on r²SCAN": ["Aligned by the mean electrostatic potential, HSE06's valence-band top lies 0.25 eV below r²SCAN's, and its conduction-band bottom 0.16 eV above r²SCAN's, whose gap is 1.85 eV with the supercell's settings. Unless it is said below, a deep level stays put while those edges move, so its depth changes by that edge's shift.", "With r²SCAN, VASP also relaxed the states that are stable or nearly so in a larger supercell, of 128 atoms whose images lie 15.4 Å apart, and corrected them likewise. That changed their energies by +0.11 eV at +2 and 0.00 eV at 0. The results include those changes, while the structures are the first cell's. Any other charge takes the change of the nearest one that was repeated. Counting from the valence-band top, the first cell alone gave no level in the gap.", "The defect is neutral at every Fermi level, with no level in the gap. No positive state was found to be stable in the gap (though the crossing (+2/0) lies only 0.08 eV inside the valence band).", "At a charge of 0, it has 4 P at 2.39 to 2.58 Å and 5 Ga at 2.56 to 2.87 Å.", "From its element at 0 K, whatever else that would form, it costs 0.68 eV less.", "Where Pd has a partly filled d or f shell, its levels are less sure, since r²SCAN misplaces such a shell. No run was made at a negative charge, since the search stops where PBEsol shows no level of the defect's own for more electrons, so such a state isn't ruled out.", "These further numbers aren't settled. A state at a charge of +1 isn't counted, since a carrier is too loosely held for this method to be trusted on its energy. If it is counted, then by r²SCAN's own states, at +4, +3, +2, +1 and 0, (+1/0) lies 0.00 eV above the valence-band top. A carrier in a wide orbital is counted from its band edge there, and moves with it from r²SCAN to HSE06. The energy of so spread a hole depends on the cell. At its one k-point, the perfect crystal's highest filled level lies 0.12 eV below the valence-band top.", "These numbers aren't settled, and are only for information. With the Fermi level at the valence-band top, the formation energy came out at 3.73 eV at a charge of +4.", "At a charge of +3 and +2, where it isn't stable, the last carriers may be the band's own, which only so small a cell holds near the defect. The size correction reaches 1.6 eV in the first supercell, so the energy at a charge of +3 is less sure.", "The chemical potentials rest on energies at 0 K in r²SCAN, by our DFT code, of the elements, the host and any competing phases, each relaxed within its symmetry and searched for lower magnetic states in small cells. Those phases were picked from lists of known and predicted crystals by earlier calculations and learned potentials' estimates, so one may have been missed. Unmeasured cells that seem to be only the host with a little of the guest weren't counted."], "on HSE06": ["Our DFT code then relaxed the perfect cell and six of the defect's structures in HSE06, on the same lattice. The perfect cell's atoms hardly moved. The valence-band top is the perfect cell's highest level, moved by HSE06's step from its k-point to the true top, and the gap of 2.3 eV is HSE06's by our DFT code.", "At each structure's end our DFT code searched for a lower electronic state, with the net spin free. The atoms were held in that search, so it can miss a state that is lower only once they have moved. For the states that count it found none more than 0.03 eV lower.", "With r²SCAN, VASP also relaxed the states that are stable or nearly so in a larger supercell, of 128 atoms whose images lie 15.4 Å apart, and corrected them likewise. That changed their energies by +0.11 eV at +2 and 0.00 eV at 0. HSE06 wasn't run in that cell, and its energies at those charges are given the same changes. Any other charge takes the change of the nearest one that was repeated.", "As the Fermi level rises through the gap, the defect's charge goes from +1 to 0. (+1/0) lies 0.10 eV above the valence-band top and 2.16 eV below the conduction-band bottom. No negative state was found to be stable in the gap.", "Counting from the valence-band top, the study from r²SCAN's energies, in the same gap, has no level in the gap.", "At a charge of +1, with one unpaired electron and 46% of the atoms' spin on one Pd and three P, it has 4 P at 2.38 to 2.52 Å and 5 Ga at 2.60 to 2.81 Å. At a charge of 0, it has 4 P at 2.39 to 2.59 Å and 5 Ga at 2.57 to 2.87 Å.", "The defect's own relaxation in HSE06 gained 0.03 eV at +4, 0.02 eV at +3, 0.02 eV at +2, 0.01 eV at +1 and 0.01 eV at 0.", "Where Pd has a partly filled d or f shell, its levels are less sure, since its starting structures and spins come from semilocal functionals, and a hybrid too can misplace such a shell. No run was made at a negative charge, since the search stops where PBEsol shows no level of the defect's own for more electrons, so such a state isn't ruled out.", "The level (+1/0) lies so near the valence-band top that the charge +1 may not be stable."], "on DD-RSH-CAM": ["Our DFT code then relaxed the perfect cell and six of the defect's structures in DD-RSH-CAM, on the same lattice. The perfect cell's atoms hardly moved. The valence-band top is the perfect cell's highest level, moved by DD-RSH-CAM's step from its k-point to the true top, and the gap of 2.3 eV is DD-RSH-CAM's by our DFT code. DD-RSH-CAM's share of exact exchange falls from 100% at short range to 11% at long range, which is the inverse of the crystal's electronic permittivity, and is half way between at 0.4 Å.", "A charge of +2 isn't counted, since its last carriers may belong to the host, and stay near the defect only in so small a cell. But it may be a real state of the defect.", "At each structure's end our DFT code searched for a lower electronic state, with the net spin free. The atoms were held in that search, so it can miss a state that is lower only once they have moved. For the states that count it found none more than 0.03 eV lower.", "With r²SCAN, VASP also relaxed the states that are stable or nearly so in a larger supercell, of 128 atoms whose images lie 15.4 Å apart, and corrected them likewise. That changed their energies by +0.11 eV at +2 and 0.00 eV at 0. DD-RSH-CAM wasn't run in that cell, and its energies at those charges are given the same changes. Any other charge takes the change of the nearest one that was repeated.", "As the Fermi level rises through the gap, the defect's charge seems to go from +2 to 0. (+2/0) isn't settled, and came out 0.05 eV above the valence-band top and 2.26 eV below the conduction-band bottom. It takes more than one electron at once, and there the charge +1 lies at most 0.05 eV higher (which is what a free hole adds to the charge of 0), so the size of any negative U isn't known. No negative state was found to be stable in the gap.", "Counting from the valence-band top, the study from r²SCAN's energies, in HSE06's gap of 2.3 eV, has no level in the gap.", "At a charge of +2, it has 4 P at 2.35 to 2.86 Å and 3 Ga at 2.53 to 2.61 Å. At a charge of 0, it has 4 P at 2.39 to 2.59 Å and 5 Ga at 2.57 to 2.87 Å.", "The defect's own relaxation in DD-RSH-CAM gained 0.02 eV at +4, 0.01 eV at +3, 0.01 eV at +2 and 0.01 eV at 0.", "Where Pd has a partly filled d or f shell, its levels are less sure, since its starting structures and spins come from semilocal functionals, and a hybrid too can misplace such a shell. No run was made at a negative charge, since the search stops where PBEsol shows no level of the defect's own for more electrons, so such a state isn't ruled out. That near the valence-band top, and at so high a charge, (+2/0) may not lie in the gap at all, given the error of the correction for the cell's size.", "These further numbers aren't settled. A state at a charge of +1 isn't counted, since a carrier is held only weakly or loosely, and a distortion that wasn't calculated might trap it. If it is counted, then by DD-RSH-CAM's own states, at +4, +3, +2, +1 and 0, (+1/0) lies 0.16 eV above the valence-band top. The energy of so spread a hole depends on the cell. At its one k-point, the perfect crystal's highest filled level lies 0.17 eV below the valence-band top, and the hole gains up to 0.19 eV by exchange with itself."]}, "run_times": ["HSE06 single point, with a search for lower states, in our DFT code (54 atoms): 12 s on one H200.", "HSE06 relaxation, with a search for lower states, in our DFT code (54 atoms): 13 s on one H200.", "HSE06 band edges of the host in our DFT code (2 atoms): 6 s on 16 vCPUs (AMD EPYC).", "HSE06 relaxation, with a search for lower states, in our DFT code, 6 runs (55 atoms): 304 to 1,062 s each on 8 vCPUs (AMD EPYC, Intel Xeon).", "DD-RSH-CAM single point, with a search for lower states, in our DFT code (54 atoms): 22 s on one H200.", "DD-RSH-CAM relaxation, with a search for lower states, in our DFT code (54 atoms): 11 s on one H200.", "DD-RSH-CAM band edges of the host in our DFT code (2 atoms): 7 s on 16 vCPUs (AMD EPYC).", "DD-RSH-CAM relaxation, with a search for lower states, in our DFT code, 6 runs (55 atoms): 345 to 1,241 s each on 8 vCPUs (AMD EPYC, Intel Xeon).", "HSE06 single point of a reference in our DFT code (1 atoms): 12 s on 8 vCPUs (AMD EPYC).", "r²SCAN single point, with a search for lower states, in our DFT code, 2 runs (54 to 55 atoms): 23 to 52 s each on 8 vCPUs (AMD EPYC, Intel Xeon).", "r²SCAN single point of a reference in our DFT code (1 atoms): 3 s on 8 vCPUs (AMD EPYC)."]}